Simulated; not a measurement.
{"formula": "Ca3Sb2", "space_group": "Pnma", "property": "relaxed structure and formation energy", "method": {"name": "r²SCAN+rVV10", "program": "dft", "known_error": "On compounds with a large volume per atom in our tests, it missed measured formation enthalpies by 0.06 eV per atom and volumes by 1.7% on average. Its competing phases and elements may have used one too. Put on one zero, their energies agreed within 0.13 meV per atom in nine of ten, but about one magnetic run in fifty ended in another state."}, "notes": ["A learned potential took the relaxation's first steps, and DFT finished it. No distortion of lower symmetry was looked for, except any that an order of spins or orbitals brings, so the crystal may be unstable against one.", "The values with spin–orbit coupling rest on a further run, with no atom moved. All the others leave it out.", "The hull is built from a list of measured and predicted phases of these elements, in the same method. Most of those were relaxed by a learned potential and then loosely by DFT, which in a few left the potential's cell as it was.", "A label such as Ca1 counts that element's sites, in the structure's order.", "The formation energy is relative to fcc Ca and rhombohedral Sb.", "Without spin–orbit coupling, a narrow gap in r²SCAN+rVV10 of a compound of Sb, Te, Hg or Tl can be too wide as well as too narrow.", "With spin–orbit coupling a gap in r²SCAN+rVV10 is usually too narrow, so it needn't be nearer the real one than the gap without."], "values": {"formation_energy_eV_per_atom": -1.215, "energy_above_hull_meV_per_atom": 3, "cohesive_energy_eV_per_atom": 3.66, "band_gap_eV": 1.01, "gap_is_direct": false, "least_direct_gap_eV": 1.21, "density_g_per_cm3": 3.8, "volume_Å3_per_atom": 31.82, "magnetic_order": "none", "formation_energy_with_spin_orbit_eV_per_atom": -1.215, "band_gap_with_spin_orbit_eV": 0.9, "least_direct_gap_with_spin_orbit_eV": 1.17, "dimensions_of_bonding": 3, "is_polar": false, "nearest_neighbours_Å": {"Ca–Sb": 3.08}, "neighbours": {"Ca1": "5 Sb at 3.08 to 3.49 Å and 7 Ca at 3.91 to 4.07 Å", "Ca2": "5 Sb (1 at 3.14, 2 at 3.17 and 2 at 3.31 Å) and 8 Ca (1 at 3.48 and 7 at 3.97 to 4.15 Å)", "Ca3": "5 Sb (2 at 3.15, 1 at 3.25 and 2 at 3.28 Å) and 5 Ca (1 at 3.48, 2 at 3.84 and 2 at 3.91 Å)", "Sb1": "8 Ca at 3.17 to 3.49 Å", "Sb2": "7 Ca at 3.08 to 3.31 Å"}, "lowest_mixture_of_other_formulas": [{"formula": "Ca16Sb11", "space_group": "P-42_1m", "share_of_atoms": 0.771, "formation_energy_eV_per_atom": -1.224, "structure_is_from": "Alexandria"}, {"formula": "Ca5Sb3", "space_group": "Pnma", "share_of_atoms": 0.229, "formation_energy_eV_per_atom": -1.196, "structure_is_from": "the Materials Project"}], "energy_above_that_mixture_meV_per_atom": 3}, "measured": ["Measured on Ca3Sb2 (La2O3 type (D5_2), P-3m1): formation enthalpy -728 kJ/mol, or -1.51 eV/atom (298 K).", "Measured on Ca3Sb2 (phase not stated): formation enthalpy -174 kcal/mol, or -1.509 eV/atom (298 K)."], "structure": {"cell": {"a": 8.032, "b": 4.617, "c": 17.163}, "sites": [["Ca", "4c", 0.016, 0.25, 0.1078], ["Ca", "4c", 0.1412, 0.25, 0.7192], ["Ca", "4c", 0.3643, 0.25, 0.9371], ["Sb", "4c", 0.1516, 0.25, 0.3011], ["Sb", "4c", 0.2673, 0.25, 0.5458]], "relaxed_in": "r²SCAN+rVV10", "before_relaxation": {"source": "a guess, made by putting other elements into another crystal's structure, and relaxing or resizing it with learned potentials", "space_group": "Pnma", "cell": {"a": 7.977, "b": 4.682, "c": 17.263}, "sites": [["Ca", "4c", 0.0199, 0.25, 0.1095], ["Ca", "4c", 0.1375, 0.25, 0.7211], ["Ca", "4c", 0.3597, 0.25, 0.9382], ["Sb", "4c", 0.1539, 0.25, 0.303], ["Sb", "4c", 0.2685, 0.25, 0.5478]]}}, "notes_on_the_results": {"notes": ["Another structure of this formula, one built by analogy with a form of Mg₃Sb₂, in space group P-3m1, lies 28 meV per atom above the crystal.", "The relaxed crystal is itself among the listed phases, one built by analogy with a form of Ca₂CdSb₂.", "No moments survive from a start with parallel spins.", "The band gap is indirect, from Γ to the zone-boundary point k = (0, 0.5, 0). The least direct gap lies at a point near k = (0, 0.45, 0). Here k is in the reciprocal axes of the conventional cell."]}, "run_times": {"relaxation_and_ground_state": ["The learned potential PET-MAD, first guess at the structure, which DFT may not use (20 atoms): 15 s on 4 vCPUs (AMD EPYC).", "r²SCAN+rVV10 single point, 2 runs (20 atoms): 14 s (12 k-points) and 37 s (18 k-points, spin-polarised) on 4 vCPUs (AMD EPYC).", "r²SCAN+rVV10 single point (20 atoms, 64 k-points): 17 s on 16 vCPUs (AMD EPYC).", "r²SCAN+rVV10 relaxation (20 atoms, 30 k-points, 4 steps): 17 s on 16 vCPUs (AMD EPYC).", "r²SCAN+rVV10 single point with band energies, 3 runs (20 atoms, 18 k-points): from 11 s (bands at 16 k-points) to 40 s (bands at 45 k-points) on 16 vCPUs (AMD EPYC), summing to 63 s.", "r²SCAN+rVV10+SOC single point with band energies, 3 runs (20 atoms, 12 k-points): from 23 s (with a search for the band edges over many further k-points) to 33 s (bands at 16 k-points) on 16 vCPUs (AMD EPYC), summing to 85 s.", "Together these used 53 vCPU-minutes."]}}